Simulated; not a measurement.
{"formula": "Tl2NiF4", "space_group": "I4/mmm", "property": "relaxed structure and formation energy", "method": {"name": "r²SCAN+U (U = 2.4 eV on Ni)", "program": "our DFT code", "known_error": "On oxides and halides with a U in our tests, it missed measured formation enthalpies by 0.03 eV per atom and volumes by 1% on average. Its competing phases and elements may have used any of our builds. Put on one zero, their energies agreed within 0.13 meV per atom in nine of ten, but about one magnetic run in fifty ended in another state."}, "notes": ["A learned potential took the relaxation's first steps, and DFT finished it. No distortion of lower symmetry was looked for, except any that an order of spins or orbitals brings, so the crystal may be unstable against one.", "The values with spin–orbit coupling rest on a further run, with no atom moved and the spins started along c. All the others leave it out. In our tests on six compounds, our DFT code and VASP differed by 0.01 eV per atom on average in the coupling's effect on the formation energy.", "The hull is built from a list of measured and predicted phases of these elements, in the same method. Most of those were relaxed by a learned potential and then loosely by DFT, which in a few left the potential's cell as it was.", "The energies of the metals with a U, and of O₂, F₂ and Cl₂, each have a shift that is fitted to measured formation enthalpies.", "In our tests on fluorides of Cr and Co, the method favoured the metal's higher valence by about 0.2 eV per metal atom, which bears on the energy above the hull.", "A label such as F1 counts that element's sites, in the structure's order.", "The formation energy is relative to hcp Tl, Ni's fitted energy and F₂'s fitted energy.", "Our list of phases has no other structure of this formula, so none was compared.", "The relaxed crystal is itself among the listed phases, one from the Materials Project.", "Its gap is called direct or indirect in the zone of the magnetic cell, which is twice as large as the crystal's primitive cell and folds its bands.", "In our tests on five chlorides and bromides, the gap in r²SCAN with a U was up to 1.5 eV too narrow. We have tested no fluoride, whose gap may be several eV too narrow.", "With spin–orbit coupling a gap in r²SCAN+U is usually too narrow, so it needn't be nearer the real one than the gap without.", "r²SCAN+U can choose the wrong magnetic order, or give one to a crystal that really has none."], "values": {"formation_energy_eV_per_atom": -2.107, "energy_above_hull_meV_per_atom": 0, "band_gap_eV": 3.74, "gap_is_direct": false, "least_direct_gap_eV": 3.82, "density_g_per_cm3": 7.83, "volume_Å3_per_atom": 16.46, "magnetic_order": "antiferromagnetic", "kind_of_order_is_decided_in_this_method": true, "net_moment_μB_per_formula_unit": 0.0, "formation_energy_with_spin_orbit_eV_per_atom": -2.052, "band_gap_with_spin_orbit_eV": 3.56, "dimensions_of_bonding": 3, "is_polar": false, "nearest_neighbours_Å": {"Ni–F": 1.99, "Tl–F": 2.86}, "neighbours": {"Tl": "9 F (4 at 2.86, 4 at 2.91 and 1 at 2.96 Å)", "Ni": "6 F (2 at 1.99 and 4 at 2.02 Å) [NiF₆ octahedron]", "F1": "2 Ni at 2.02 Å (180° apart) and 4 Tl at 2.91 Å", "F2": "1 Ni at 1.99 Å and 5 Tl (4 at 2.86 and 1 at 2.96 Å)"}, "shortest_distances_of_other_pairs_Å": {"Tl–Ni": 3.54}, "lowest_mixture_of_other_formulas": [{"formula": "Tl3Ni2F7", "space_group": "Cmmm", "share_of_atoms": 0.857, "formation_energy_eV_per_atom": -2.129, "structure_is_from": "Alexandria"}, {"formula": "TlF", "space_group": "Pbcm", "share_of_atoms": 0.143, "formation_energy_eV_per_atom": -1.893, "structure_is_from": "the Materials Project"}], "energy_above_that_mixture_meV_per_atom": -12}, "structure": {"cell": {"a": 4.046, "c": 14.078}, "sites": [["Tl", "4e", 0, 0, 0.3515], ["Ni", "2a", 0, 0, 0], ["F", "4c", 0, 0.5, 0], ["F", "4e", 0, 0, 0.141]], "relaxed_in": "r²SCAN+U (U = 2.4 eV on Ni)", "before_relaxation": {"source": "a calculated one from the Materials Project", "space_group": "I4/mmm", "cell": {"a": 4.052, "c": 13.887}, "sites": [["Tl", "4e", 0, 0, 0.3504], ["Ni", "2a", 0, 0, 0], ["F", "4c", 0, 0.5, 0], ["F", "4e", 0, 0, 0.1427]]}}, "notes_on_the_results": {"notes": ["Through its 9 F, Tl shares faces with 5 Tl and 4 Ni, edges with 4 Tl, and corners with 8 Tl and 1 Ni. Through its 6 F, Ni shares faces with 8 Tl, and corners with 2 Tl and 4 Ni (Ni–F–Ni 180°).", "Occupations of the d shells' natural orbitals, out of 1 for each spin, with U = 2.4 eV on Ni: Ni, majority 1.00 × 3, 0.99 × 2 and minority 1.00 × 3, 0.12, 0.10."]}, "run_times": {"relaxation_and_ground_state": ["Our DFT code, r²SCAN+U single point, 8 runs: from 6 s (7 atoms, 75 k-points, light settings) to 17 s (14 atoms, 32 k-points, spin-polarised, light settings) on 4 vCPUs (Intel Xeon), summing to 85 s.", "Our DFT code, r²SCAN+U relaxation (7 atoms, 72 k-points, spin-polarised, 7 steps): 21 s on 4 vCPUs (Intel Xeon).", "Our DFT code, r²SCAN+U relaxation, 2 runs (spin-polarised): 5 s (7 atoms, 400 k-points, 3 steps) and 21 s (14 atoms, 160 k-points, 4 steps) on 16 vCPUs.", "Our DFT code, r²SCAN+U single point with band energies, 4 runs (14 atoms, 160 k-points, spin-polarised): from 20 s (bands at 65 k-points) to 27 s (bands at 23 k-points) on 16 vCPUs (AMD EPYC), summing to 91 s.", "Our DFT code, r²SCAN+U single point with band energies (14 atoms, 36 k-points, bands at 12 k-points, spin-polarised): 21 s on 4 vCPUs (Intel Xeon).", "Our DFT code, r²SCAN+U+SOC single point with band energies, 2 runs (14 atoms, 36 k-points): 9 s (bands at 12 k-points) and 29 s (with a search for the band edges over many further k-points) on 16 vCPUs.", "Together these used 50 vCPU-minutes."]}}